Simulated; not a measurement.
{"formula": "KMg4(PO4)3", "space_group": "Pnnm", "property": "band gap", "method": {"name": "HSE06, without phonons or spin–orbit coupling, but for the values that name the coupling", "program": "dft"}, "structure": {"cell": {"a": 9.554, "b": 16.392, "c": 6.153}, "sites": [["K", "4g", 0.1979, 0.0358, 0], ["Mg", "4g", 0.0374, 0.5913, 0], ["Mg", "4g", 0.4814, 0.6423, 0], ["Mg", "8h", 0.25, 0.798, 0.2463], ["P", "4g", 0.0436, 0.2222, 0], ["P", "4g", 0.2919, 0.4635, 0], ["P", "4g", 0.4538, 0.166, 0], ["O", "4g", 0.1068, 0.3107, 0], ["O", "4g", 0.1172, 0.7728, 0], ["O", "4g", 0.1329, 0.4791, 0], ["O", "4g", 0.3631, 0.5458, 0], ["O", "4g", 0.3832, 0.2541, 0], ["O", "4g", 0.385, 0.821, 0], ["O", "8h", 0.0924, 0.6214, 0.2968], ["O", "8h", 0.101, 0.1834, 0.2076], ["O", "8h", 0.1629, 0.9104, 0.3028]], "relaxed_in": "r²SCAN", "starting_structure": "a calculated one from the Materials Project"}, "values": {"band_gap_eV": 7.0, "gap_type": "direct", "valence_top_at": "Γ", "conduction_bottom_at": "Γ", "least_direct_gap_eV": 7.0, "band_gap_with_spin_orbit_eV": 7.0}, "ground_state": {"method": "r²SCAN", "program": "dft", "energy_above_hull_meV_per_atom": 0, "band_gap_eV": 5.89, "magnetic_order": "none"}, "notes_on_the_results": {"notes": ["Spin–orbit coupling doesn't change the gap in r²SCAN on this structure, and so is taken not to change HSE06's."], "on_the_method": {"known_error": "In our tests on 19 crystals other than halides to which it gave over 6 eV, HSE06 missed the measured gap, mostly an edge of absorption, by 0.65 eV on average, and was usually too narrow."}}, "run_times": {"this_property": ["HSE06 single point with band energies (80 atoms, 6 k-points, bands at 6 k-points): 52 s on 32 vCPUs (AMD EPYC).", "r²SCAN+SOC single point with band energies (80 atoms, 12 k-points, with a search for the band edges over many further k-points): 49 s on 16 vCPUs (AMD EPYC).", "Together these used 41 vCPU-minutes.", "Of these, the runs added for a study of the band edges with spin–orbit coupling (methods run: r²SCAN+SOC) used 13 vCPU-minutes.", "A calculation may also rest on runs that weren't added for it."]}}